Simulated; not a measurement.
{"formula": "Ba2RhZnN", "space_group": "P2_1/m", "property": "electric field gradients and quadrupole couplings", "method": {"name": "r²SCAN+rVV10", "program": "dft", "known_error": "In our tests on 74 crystals, 83 quadrupole couplings of various elements lay typically 10% from the measured ones, and within 25% four times in five, though small ones can be far off."}, "notes": ["The gradients are for atoms at rest. Vzz is the tensor's principal value of largest size. A coupling is the size of eQVzz/h, for the isotope's tabulated quadrupole moment Q (Stone, IAEA, INDC(NDS)-0833, 2021). A site's number counts its element's sites in the structure's order."], "caution": "Some of these results are doubtful; see the notes after them.", "structure": {"cell": {"a": 7.012, "b": 4.209, "c": 9.41, "beta": 111.88}, "sites": [["Ba", "2e", 0.2099, 0.25, 0.3776], ["Ba", "2e", 0.2167, 0.25, 0.97], ["Rh", "2e", 0.51, 0.25, 0.7467], ["Zn", "2e", 0.6767, 0.25, 0.3002], ["N", "2e", 0.8037, 0.25, 0.8283]], "relaxed_in": "r²SCAN+rVV10", "starting_structure": "a calculated one from the Alexandria database"}, "values": {"sites": {"Ba1": {"Vzz_1e21_V_per_m2": 10.2, "asymmetry": 0.67, "isotope": "137Ba", "quadrupole_coupling_size_MHz": 58.2, "highest_NQR_line_MHz": 31.2}, "Ba2": {"Vzz_1e21_V_per_m2": -6.87, "asymmetry": 0.83, "isotope": "137Ba", "quadrupole_coupling_size_MHz": 39.2, "highest_NQR_line_MHz": 21.8}, "Rh": {"Vzz_1e21_V_per_m2": -2.83, "asymmetry": 0.04}, "Zn": {"Vzz_1e21_V_per_m2": -9.77, "asymmetry": 0.74, "isotope": "67Zn", "quadrupole_coupling_size_MHz": 28.8, "highest_NQR_line_MHz": 7.96}, "N": {"Vzz_1e21_V_per_m2": -0.76, "asymmetry": 0.53, "Vzz_axis": "at 83° to its shortest bond (to Rh)", "isotope": "14N", "quadrupole_coupling_size_MHz": 0.378, "highest_NQR_line_MHz": 0.333}}}, "ground_state": {"method": "r²SCAN+rVV10", "program": "dft", "energy_above_hull_meV_per_atom": 92, "magnetic_order": "none"}, "notes_on_the_results": {"notes": ["By Löwdin's projections, N's p orbital along the axis of Vzz holds 1.40 electrons, and the two across it 1.34 each on average. These counts move charge from anions to cations, so they compare only between sites with like neighbours, and to about 0.03 electron. In our tests an imbalance of under 0.2 electron followed the gradient poorly.", "At Ba1, Ba2, Rh and Zn, a coarser mesh of k-points may change the gradient by up to a quarter, or by 0.04 × 10²¹ V/m² where it is small.", "Where the asymmetry is near 1, Vzz's sign and axis say little."]}, "run_times": {"this_property": ["r²SCAN+rVV10 single point with electric field gradients, 2 runs (10 atoms): 22 s (1,500 k-points) and 42 s (700 k-points) on 16 vCPUs.", "r²SCAN+rVV10 single point (10 atoms, 324 k-points): 26 s on 16 vCPUs (Intel Xeon).", "Together these used 24 vCPU-minutes."]}}